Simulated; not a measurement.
{"formula": "Ag2InAl", "space_group": "C2/m", "property": "plasma frequency and Fermi velocity", "method": {"name": "r²SCAN", "program": "The DFT code and BoltzTraP2 26.3.1", "known_error": "In our tests on 28 metals, its plasma frequencies missed the measured ones by 13% in the median and were mostly too high, most of all in the magnets Fe and FeSn, at 1.7 and 2.6 times the measured."}, "notes": ["BoltzTraP2 interpolated the bands from 2130 irreducible k-points. The sums over the Fermi surface are at 300 K, without spin–orbit coupling. The plasma frequency is Drude's, unscreened. All electrons are taken to have one mean free path λ, which isn't calculated. Correlations that make electrons heavier are left out."], "structure": {"cell": {"a": 9.354, "b": 2.96, "c": 5.56, "beta": 103.9}, "sites": [["Ag", "4i", 0.2395, 0, 0.7269], ["In", "2a", 0, 0, 0], ["Al", "2d", 0, 0.5, 0.5]], "relaxed_in": "r²SCAN", "starting_structure": "a calculated one from the Alexandria database"}, "values": {"plasma_frequency_eV": 8.0, "rms_fermi_velocity_1e5_m_per_s": 12.1, "resistivity_times_mean_free_path_1e-16_ohm_m2": 9.73, "lowest_plasma_frequency_eV": 6.74, "highest_plasma_frequency_eV": 8.95, "resistivity_times_mean_free_path_along_best_axis_1e-16_ohm_m2": 8.21, "resistivity_times_mean_free_path_along_worst_axis_1e-16_ohm_m2": 13.2}, "ground_state": {"method": "r²SCAN", "program": "dft", "energy_above_hull_meV_per_atom": 89, "magnetic_order": "none"}, "notes_on_the_results": {"notes": ["The plasma frequency is 8.95 eV at 7° from c, 8.15 along b and 6.74 at 7° from the normal to the bc plane, with a root mean square of 8.00. On their own k-mesh, these sums have 0.31 states per eV and atom at the Fermi level.", "The resistivity times λ is 8.21 × 10⁻¹⁶ Ω m² at 5° from c, 9.01 along b and 13.2 at 5° from the normal to the bc plane, with a harmonic mean of 9.73."]}, "run_times": {"this_property": ["r²SCAN single point with band energies, 3 runs (4 atoms, 648 k-points): from 14 s (bands at 282 k-points) to 16 s (bands at 320 k-points) on 4 vCPUs (Intel Xeon), summing to 45 s.", "r²SCAN single point with band energies, 2 runs (4 atoms, 648 k-points): 9 s (bands at 774 k-points) and 9 s (bands at 2,130 k-points) on 16 vCPUs (Intel Xeon).", "BoltzTraP2, band interpolation and Boltzmann transport, 3 runs (4 atoms, 4 bands): from 6 s (282 irreducible k-points) to 21 s (2,130 irreducible k-points) on 4 vCPUs (AMD EPYC), summing to 34 s.", "Together these used 10 vCPU-minutes."]}}